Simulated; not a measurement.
{"property": "hyperfine couplings of a paramagnetic defect, as ESR and ENDOR would see them", "host": "θ-Al₂O₃", "formula": "Al2O3", "defect": "a vacancy of Al", "symbol": "v_Al", "charge": -1, "spin_S": "1", "lies_on": "site 1 of Al's 2 kinds (4 O at a mean 1.77 Å in the crystal)", "method": "Every coupling is calculated by DFT, and not measured, in the plane-wave PAW program VASP 6.6.1 (a patched build), with the tensors as in Szász, Hornos, Marsman and Gali (Phys. Rev. B 88, 075202). Each is under its method's name: the screened hybrid HSE06; DD-PBE0, an unscreened hybrid with a share of 1/ε∞ = 0.332 of exact exchange (with ε∞ from r²SCAN in our DFT code); the meta-GGA r²SCAN; or the GGA PBEsol. With less exact exchange a trapped carrier tends to spread further. The cell has 190 sites, on r²SCAN's lattice from our DFT code, with the Γ point alone, a cutoff of 400 eV and the PAW files Al_GW and O. The starting structure and the spin came from an earlier search over sites, shapes and spins, in r²SCAN and HSE06 in our DFT code. HSE06 relaxed it at that spin, aiming at forces under 0.05 eV/Å. Each method was then made self-consistent at that one structure and spin, from HSE06's orbitals. The contact term includes VASP's perturbative term for the core's polarisation at O, which VASP finds with a GGA's potential in every method. It leaves out the frozen core's polarisation at Al. No zero-field splitting is given, since this method can't give one for spins on heavier atoms or on separate anions. The calculation is scalar-relativistic, with no spin–orbit coupling, and so has no g shift and no orbital term. It has no vibrations either. Nuclear spins, moments and abundances are from EasySpin's table, after Stone (IAEA INDC(NDS)-0658 and 0650).", "lab_check": "For nuclei other than transition-metal guests' own, the method passed its check against 73 measured couplings of 45 centres: HSE06's median error in a coupling's size was 7%, with 65 within 30%. DD-PBE0's was 7%, r²SCAN's 10% and PBEsol's 19%. HSE06's median error in 16 measured quadrupole couplings' sizes was 8%, and 58 of 71 centres had the point group of their source's model. Signs weren't checked, and many of the measured values were read from abstracts or from others' tables. Another 8 measured centres have no finished calculation.", "known_error": "In tests in HSE06 on a few centres, the largest coupling of the atom with the most spin changed by up to 7% in a cell twice as large (5 centres, in SiC, AlN, Si₃N₄ and HfO₂), by up to 3% with a higher cutoff and finer grids (9 centres), and by under 1% when relaxed further (10). In the first two of those tests, weaker couplings changed by up to 11% and 6%. All of those were at the Γ point. For five more centres in smaller cells of InGaZnO₄, In₂O₃ and ZnO, three of them at a mean-value point, the higher cutoff and finer grids changed none by over 4%. In narrower gaps the spin reaches further, and the errors are larger: for Se⁺ in Si, in PBEsol, 512 sites on a mesh changed the nearest Si's coupling by about 20%, and a weaker one by over a factor of two. Each PAW file was tested on a few small radicals or free ions, against all-electron X2C in PySCF in the same functional, with the coupling's operator by our own code. Each isotope below has VASP's error in a for the worst test with s-like spin, and for the worst with pure p or d spin, whose a comes from polarisation alone, where there was such a test. Those errors are percentages of the all-electron HSE06 value, and a positive one lies on the side away from zero. With p or d spin, much of r²SCAN's and PBEsol's difference from HSE06 in a is this error in the core's treatment, so b and the atoms' spins compare the functionals more fairly. The field gradients weren't tested in that way. Quadrupole couplings of B, Zn, Ga, Ge and In may be somewhat off. Searching 61 defects again, with three times the random moves, found a lower state at 7 of their 183 stable charges (4%).", "definitions": "Couplings are for H = S·A·I, with the state's whole spin S, and include the sign of the isotope's magnetic moment. The isotropic part a is the contact term. The axial part b is half of the dipolar principal value of largest size, so an axial tensor has a + 2b along its axis and a − b across it. At g = 2, 28.0 MHz splits a line by 1 mT. Vzz is the electric field gradient's principal value of largest size, and η is |Vxx − Vyy|/|Vzz|. In the methods other than HSE06, b and Vzz are from the principal values whose axes lie nearest to HSE06's. An atom's spin is the net spin, in electrons, of all the space that is nearer to it than to any other atom, so a vacancy's is shared among its neighbours. The parts by angular momentum are those within its PAW sphere, which misses much of a diffuse orbital and can take in some of a neighbour's. Places are in Å from the defect's middle. They and the axes are in the Cartesian frame of the primitive cell below. A small v is a vacancy.", "notes": ["The quadrupole coupling of Al may be somewhat too small, through its PAW file."], "structure_in_HSE06": {"in_words": "One Al lies between the sites, with 6 O at 1.89 to 1.96 Å. A 4-fold site of Al is empty, 1.74 Å from the Al. A 4-fold site of Al is empty, 1.74 Å from the Al. The two empty sites are 3.49 Å apart. A host's atom between the sites, with an empty site beside it, has sometimes just swung aside, with its bonds whole.", "atoms_as_element_x_y_z_spin": ["Al 0.00 0.00 0.00 0.00", "O 0.34 -1.38 -1.25 0.01", "O -0.34 1.38 1.25 0.01", "O -0.34 -1.38 1.25 0.01", "O 0.34 1.38 -1.25 0.01", "O -1.15 0.01 -3.42 0.90", "O 1.15 -0.01 3.42 0.90", "O -1.95 0.00 -0.21 0.00", "O 1.95 0.00 0.21 0.00"]}, "spin_on_all_atoms_by_element": {"HSE06": {"Al": -0.02, "O": 2.02}, "DD-PBE0": {"Al": -0.02, "O": 2.02}, "r²SCAN": {"Al": -0.03, "O": 2.03}, "PBEsol": {"Al": -0.02, "O": 2.02}}, "isotopes": {"²⁷Al": {"I": "5/2", "γ/2π_MHz/T": 11.103, "Q_barn": 0.1466, "natural_abundance_percent": 100.0, "tests_on_radicals": {"with s-like spin": {"all_electron_a_in_HSE06_MHz": 640, "VASP's_error_percent": {"HSE06": -1, "r²SCAN": -5, "PBEsol": 0}}, "with pure p spin": {"all_electron_a_in_HSE06_MHz": -118, "VASP's_error_percent": {"HSE06": 4, "r²SCAN": 11, "PBEsol": -4}}, "VASP's_error_in_b_in_HSE06_percent": 0}}, "¹⁷O": {"I": "5/2", "γ/2π_MHz/T": -5.774, "Q_barn": -0.0256, "natural_abundance_percent": 0.038, "tests_on_radicals": {"with s-like spin": {"all_electron_a_in_HSE06_MHz": -275, "VASP's_error_percent": {"HSE06": 3, "r²SCAN": 15, "PBEsol": 6}}, "with pure p spin": {"all_electron_a_in_HSE06_MHz": -58.8, "VASP's_error_percent": {"HSE06": 5, "r²SCAN": 69, "PBEsol": 19}}, "VASP's_error_in_b_in_HSE06_percent": 2}}}, "about_the_shells": "No symmetry was imposed on the runs. The approximate point group has those of the crystal's operations that keep the nearby atoms within 0.07 Å (0.2 Å in a flexible network, if its bonds match), and the main spins and their couplings within 15%, in HSE06 or on a mesh if one was run. Spins and tensors are averaged over it, since the supercell and its k-point often have less symmetry than the defect. Where they split like nuclei by more than that, the group found is too low. A shell is the nuclei of one element that lie about as far from the defect's middle and whose principal values match within about 5% of the largest, by symmetry or by chance. Its values are their mean, and its place, neighbours and axis are those of one of them. Only the defect's own atoms, those with the most spin and the most strongly coupled are given, and none that lies nearly as close to the defect's image in the next cell. The values are for one frozen structure, whose spin can be gathered on fewer atoms than ESR finds. A real centre that hops or tunnels between like distortions shows their average, and one on another of the host's sites may differ.", "approximate_point_group": "C2h", "shells": [{"nucleus": "²⁷Al", "count": 1, "role": "the defect's own", "place_Å": "0.00 0.00 0.00", "from_the_nearest_atom_with_the_most_spin_Å": 3.61, "neighbours": "6 O at 1.89 to 1.96 Å", "spin_on_each_atom": {"HSE06": -0.001, "DD-PBE0": 0.0, "r²SCAN": -0.001, "PBEsol": -0.001}, "isotropic_a_MHz": {"HSE06": -0.57, "DD-PBE0": -0.43, "r²SCAN": -1.35, "PBEsol": -2.92}, "axial_b_MHz": {"HSE06": 0.41, "DD-PBE0": 0.42, "r²SCAN": 0.39, "PBEsol": 0.34}, "principal_values_in_HSE06_MHz": [-1.0, -0.97, 0.26], "axis_of_b_in_HSE06": "0.27 0.00 0.96", "quadrupole_coupling_eQVzz/h_MHz": {"HSE06": 6.64, "DD-PBE0": 6.69, "r²SCAN": 6.26, "PBEsol": 6.21}, "η_in_HSE06": 0.46}, {"nucleus": "¹⁷O", "count": 2, "role": "the one with the most spin in HSE06", "place_Å": "-1.15 0.01 -3.42", "neighbours": "2 Al at 1.89 Å", "spin_on_each_atom": {"HSE06": 0.898, "DD-PBE0": 0.918, "r²SCAN": 0.85, "PBEsol": 0.725}, "spin_in_its_sphere_in_HSE06": {"s": 0.013, "p": 0.711}, "isotropic_a_MHz": {"HSE06": -24.7, "DD-PBE0": -27.6, "r²SCAN": -51.2, "PBEsol": -15.3}, "core's_part_of_a_in_HSE06_MHz": 55.7, "axial_b_MHz": {"HSE06": -66.5, "DD-PBE0": -67.6, "r²SCAN": -63.8, "PBEsol": -53.5}, "principal_values_in_HSE06_MHz": [-158, 42.2, 41.6], "axis_of_b_in_HSE06": "0.82 0.00 0.58", "quadrupole_coupling_eQVzz/h_MHz": {"HSE06": -15.4, "DD-PBE0": -15.7, "r²SCAN": -14.5, "PBEsol": -11.8}, "η_in_HSE06": 0.24}, {"nucleus": "²⁷Al", "count": 4, "place_Å": "-0.74 -1.49 -4.50", "from_the_nearest_atom_with_the_most_spin_Å": 1.89, "neighbours": "6 O at 1.85 to 2.02 Å", "spin_on_each_atom": {"HSE06": -0.005, "DD-PBE0": -0.005, "r²SCAN": -0.006, "PBEsol": -0.004}, "spin_in_its_sphere_in_HSE06": {"s": -0.003, "p": -0.005}, "isotropic_a_MHz": {"HSE06": -12.3, "DD-PBE0": -12.4, "r²SCAN": -12.4, "PBEsol": -11.5}, "axial_b_MHz": {"HSE06": 0.63, "DD-PBE0": 0.62, "r²SCAN": 0.54, "PBEsol": 0.51}, "principal_values_in_HSE06_MHz": [-13.0, -12.9, -11.0], "axis_of_b_in_HSE06": "-0.26 0.81 0.53", "quadrupole_coupling_eQVzz/h_MHz": {"HSE06": 3.41, "DD-PBE0": 3.45, "r²SCAN": 3.19, "PBEsol": 3.32}, "η_in_HSE06": 0.2}, {"nucleus": "¹⁷O", "count": 4, "place_Å": "-2.58 -1.44 -5.07", "from_the_nearest_atom_with_the_most_spin_Å": 2.62, "neighbours": "4 Al at 1.80 to 2.05 Å", "spin_on_each_atom": {"HSE06": 0.029, "DD-PBE0": 0.026, "r²SCAN": 0.035, "PBEsol": 0.042}, "spin_in_its_sphere_in_HSE06": {"s": 0.001, "p": 0.026}, "isotropic_a_MHz": {"HSE06": -3.63, "DD-PBE0": -3.92, "r²SCAN": -4.36, "PBEsol": -2.5}, "core's_part_of_a_in_HSE06_MHz": 2.17, "axial_b_MHz": {"HSE06": -2.83, "DD-PBE0": -2.58, "r²SCAN": -3.29, "PBEsol": -3.61}, "principal_values_in_HSE06_MHz": [-9.3, -0.81, -0.78], "axis_of_b_in_HSE06": "0.49 0.56 0.67", "quadrupole_coupling_eQVzz/h_MHz": {"HSE06": -0.97, "DD-PBE0": -0.98, "r²SCAN": -0.91, "PBEsol": -0.89}, "η_in_HSE06": 0.63}, {"nucleus": "²⁷Al", "count": 4, "place_Å": "-3.88 -1.45 -3.82", "from_the_nearest_atom_with_the_most_spin_Å": 3.12, "neighbours": "4 O at 1.75 to 1.80 Å", "spin_on_each_atom": {"HSE06": -0.001, "DD-PBE0": -0.001, "r²SCAN": -0.001, "PBEsol": -0.001}, "isotropic_a_MHz": {"HSE06": -0.54, "DD-PBE0": -0.53, "r²SCAN": -0.58, "PBEsol": -0.66}, "axial_b_MHz": {"HSE06": 0.29, "DD-PBE0": 0.29, "r²SCAN": 0.28, "PBEsol": 0.25}, "principal_values_in_HSE06_MHz": [-0.85, -0.81, 0.03], "axis_of_b_in_HSE06": "0.87 0.49 0.07", "quadrupole_coupling_eQVzz/h_MHz": {"HSE06": 5.85, "DD-PBE0": 5.88, "r²SCAN": 5.6, "PBEsol": 5.72}, "η_in_HSE06": 0.44}, {"nucleus": "²⁷Al", "count": 4, "place_Å": "2.01 2.93 -3.85", "from_the_nearest_atom_with_the_most_spin_Å": 4.33, "neighbours": "4 O at 1.75 to 1.80 Å", "spin_on_each_atom": {"HSE06": 0.0, "DD-PBE0": 0.0, "r²SCAN": 0.0, "PBEsol": 0.001}, "isotropic_a_MHz": {"HSE06": 0.32, "DD-PBE0": 0.3, "r²SCAN": 0.34, "PBEsol": 0.29}, "axial_b_MHz": {"HSE06": 0.15, "DD-PBE0": 0.14, "r²SCAN": 0.15, "PBEsol": 0.15}, "principal_values_in_HSE06_MHz": [0.61, 0.17, 0.16], "axis_of_b_in_HSE06": "0.62 0.78 0.02", "quadrupole_coupling_eQVzz/h_MHz": {"HSE06": 5.6, "DD-PBE0": 5.63, "r²SCAN": 5.36, "PBEsol": 5.49}, "η_in_HSE06": 0.7}, {"nucleus": "²⁷Al", "count": 4, "place_Å": "0.66 2.76 1.59", "from_the_nearest_atom_with_the_most_spin_Å": 3.36, "neighbours": "4 O at 1.74 to 1.81 Å", "spin_on_each_atom": {"HSE06": 0.0, "DD-PBE0": 0.0, "r²SCAN": -0.001, "PBEsol": 0.0}, "isotropic_a_MHz": {"HSE06": -0.28, "DD-PBE0": -0.22, "r²SCAN": -0.61, "PBEsol": -1.18}, "axial_b_MHz": {"HSE06": 0.21, "DD-PBE0": 0.22, "r²SCAN": 0.2, "PBEsol": 0.16}, "principal_values_in_HSE06_MHz": [-0.58, -0.41, 0.14], "axis_of_b_in_HSE06": "-0.10 0.83 -0.54", "quadrupole_coupling_eQVzz/h_MHz": {"HSE06": 7.68, "DD-PBE0": 7.73, "r²SCAN": 7.36, "PBEsol": 7.42}, "η_in_HSE06": 0.49}, {"nucleus": "²⁷Al", "count": 2, "place_Å": "-2.02 -0.01 3.86", "from_the_nearest_atom_with_the_most_spin_Å": 3.2, "neighbours": "4 O at 1.73 to 1.80 Å", "spin_on_each_atom": {"HSE06": -0.001, "DD-PBE0": -0.001, "r²SCAN": -0.001, "PBEsol": -0.001}, "isotropic_a_MHz": {"HSE06": -0.22, "DD-PBE0": -0.2, "r²SCAN": -0.27, "PBEsol": -0.54}, "axial_b_MHz": {"HSE06": 0.29, "DD-PBE0": 0.3, "r²SCAN": 0.28, "PBEsol": 0.24}, "principal_values_in_HSE06_MHz": [-0.53, -0.49, 0.37], "axis_of_b_in_HSE06": "0.98 0.00 -0.19", "quadrupole_coupling_eQVzz/h_MHz": {"HSE06": -5.26, "DD-PBE0": -5.3, "r²SCAN": -5.07, "PBEsol": -5.0}, "η_in_HSE06": 0.95}], "agreement_between_methods": {"about": "Each is against HSE06. The overlap is 1 − Σ|s − s′|/Σ(|s| + |s′|) over all atoms, and is 1 where their spins are the same. The counts and the mean are over the shells above that have a principal value of 5 MHz or more in HSE06, and the mean is of the changes' sizes, in the principal value whose axis lies nearest to that of HSE06's largest.", "DD-PBE0": {"overlap_of_the_atoms'_spins": 0.98, "shells_with_the_same_sign_of_a": "3 of 3", "same_strongest_shell": true, "mean_change_in_the_largest_principal_value_percent": 2}, "r²SCAN": {"overlap_of_the_atoms'_spins": 0.95, "shells_with_the_same_sign_of_a": "3 of 3", "same_strongest_shell": true, "mean_change_in_the_largest_principal_value_percent": 10}, "PBEsol": {"overlap_of_the_atoms'_spins": 0.83, "shells_with_the_same_sign_of_a": "3 of 3", "same_strongest_shell": true, "mean_change_in_the_largest_principal_value_percent": 12}}, "host_crystal": {"space_group": "C2/m", "primitive_cell_Å": ["0.0000 2.9100 0.0000", "-1.3533 0.0000 5.4554", "5.9045 -1.4550 -0.0128"], "supercell_matrix": [[4, -1, 0], [1, -1, -2], [3, 2, 1]], "nearest_image_Å": 12.9}, "run_times": ["a rough start in PBEsol or PBEsol+U, an HSE06 relaxation, and the couplings in HSE06 and then in the three other methods, in VASP (189 atoms): 4,532 s on 16 vCPUs (AMD EPYC)."]}